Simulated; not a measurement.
{"formula": "YPd15Sb4", "space_group": "P4/mmm", "property": "plasma frequency and Fermi velocity", "method": {"name": "r²SCAN", "program": "The DFT code and BoltzTraP2 26.3.1", "known_error": "In our tests on 28 metals, its plasma frequencies missed the measured ones by 13% in the median and were mostly too high, most of all in the magnets Fe and FeSn, at 1.7 and 2.6 times the measured."}, "notes": ["BoltzTraP2 interpolated the bands from 2760 irreducible k-points. The sums over the Fermi surface are at 300 K, without spin–orbit coupling. The plasma frequency is Drude's, unscreened. All electrons are taken to have one mean free path λ, which isn't calculated. Correlations that make electrons heavier are left out."], "structure": {"cell": {"a": 4.053, "c": 20.005}, "sites": [["Y", "1a", 0, 0, 0], ["Pd", "1c", 0.5, 0.5, 0], ["Pd", "2e", 0, 0.5, 0.5], ["Pd", "2h", 0.5, 0.5, 0.2046], ["Pd", "2h", 0.5, 0.5, 0.4009], ["Pd", "4i", 0, 0.5, 0.1044], ["Pd", "4i", 0, 0.5, 0.3017], ["Sb", "2g", 0, 0, 0.2003], ["Sb", "2g", 0, 0, 0.4001]], "relaxed_in": "r²SCAN", "starting_structure": "a calculated one from the Alexandria database"}, "values": {"plasma_frequency_eV": 3.06, "rms_fermi_velocity_1e5_m_per_s": 3.33, "resistivity_times_mean_free_path_1e-16_ohm_m2": 19.6, "lowest_plasma_frequency_eV": 1.68, "highest_plasma_frequency_eV": 3.56, "resistivity_times_mean_free_path_along_best_axis_1e-16_ohm_m2": 14.7, "resistivity_times_mean_free_path_along_worst_axis_1e-16_ohm_m2": 58.2}, "ground_state": {"method": "r²SCAN", "program": "dft", "energy_above_hull_meV_per_atom": 54, "magnetic_order": "none"}, "notes_on_the_results": {"notes": ["The plasma frequency is 3.56 eV in the ab plane and 1.68 along c, with a root mean square of 3.06. On their own k-mesh, these sums have 0.53 states per eV and atom at the Fermi level.", "The resistivity times λ is 14.7 × 10⁻¹⁶ Ω m² in the ab plane and 58.2 along c, with a harmonic mean of 19.6."]}, "run_times": {"this_property": ["r²SCAN single point with band energies, 17 runs (20 atoms, 128 k-points): from 9 s (bands at 40 k-points) to 2.7 min (bands at 320 k-points) on 16 vCPUs, summing to 21 min.", "BoltzTraP2, band interpolation and Boltzmann transport, 6 runs (20 atoms, 10 bands): from 4 s (180 irreducible k-points) to 68 s (2,760 irreducible k-points) on 4 vCPUs (AMD EPYC), summing to 1.8 min.", "Together these used 5.6 vCPU-hours."]}}